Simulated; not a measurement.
{"formula": "LiTl2PaSe4", "space_group": "P2/m", "property": "orbital make-up of the electronic states", "method": {"name": "r²SCAN+rVV10, with Löwdin's projections of the states", "program": "our DFT code", "known_error": "In our tests on 61 crystals, our DFT code and VASP agreed within 0.05 eV on a centre and 1 point on a share nine times in ten, but another choice of orbitals often changes a share by 10 to 60% of itself, and typically moves a centre by 0.1 eV, or by 0.3 for an early metal's d and 0.7 for a metal's p."}, "notes": ["Our DFT code projects the states on free atoms' orbitals, made orthogonal by Löwdin's method, and our own script averages over energy, so counts and shares are approximate.", "A shell's centre is the mean energy of the middle 80% of its filled states, over all its element's atoms, and its marks are the means around their 10% and 90% points. Its count includes its share of the bonds, so a formally empty shell has one too.", "Energies are from the valence-band top, and states are counted down to −12 eV, or −17 for Tl 6s, Tl 6p, Pa 6d and Se 4p. A shell may have gaps between its marks, so its centre is a mean and needn't be a level. Weight in a distant band can pull a mark far out, and the centre too.", "In reality the 5f states of Pa are much changed by spin–orbit coupling and by correlation, which are left out, so their figures are only a rough guide.", "The shares of the highest filled and the lowest empty state are means over any states that are degenerate with them. Those within 0.3 eV can differ, since a flatter band nearby can outweigh that state.", "The rest of the states lies in shells that aren't named, such as most elements' outer s, or in no orbital, as between the atoms. Most metals' empty p shells aren't projected on, so their neighbours' counts and shares take in part of that weight.", "The d shell of Pa is wide enough to take in part of the neighbours' states, so its weight in the filled states can be too high.", "These states are calculated without spin–orbit coupling, which would split Se 4p and Tl 6p.", "The remaining notes are on the crystal's structure and ground state.", "Few compounds of Pa have been made, so a missing competing phase is likelier than usual.", "Without spin–orbit coupling, a narrow gap in r²SCAN+rVV10 of a compound of Sb, Te, Hg or Tl can be too wide as well as too narrow.", "With spin–orbit coupling a gap in r²SCAN+rVV10 is usually too narrow, so it needn't be nearer the real one than the gap without."], "values": {"filled_shells": {"Tl 6s": {"electrons_per_atom": 1.9, "centre_eV": -4.5, "lower_mark_eV": -6.0, "upper_mark_eV": -1.0}, "Tl 6p": {"electrons_per_atom": 1.0, "centre_eV": null, "lower_mark_eV": null, "upper_mark_eV": -1.3}, "Pa 6d": {"electrons_per_atom": 2.8, "centre_eV": null, "lower_mark_eV": null, "upper_mark_eV": -1.3}, "Pa 5f": {"electrons_per_atom": 1.7, "centre_eV": -1.36, "lower_mark_eV": -2.8, "upper_mark_eV": -0.6}, "Se 4p": {"electrons_per_atom": 4.5, "centre_eV": -2.1, "lower_mark_eV": -4.0, "upper_mark_eV": -0.8}}, "shares_within_0.3_eV_of_the_valence_band_top_percent": {"Se 4p": 57, "Pa 5f": 18, "Tl 6s": 17, "Pa 6d": 5, "Tl 6p": 1, "the rest": 2}, "shares_within_0.3_eV_of_the_conduction_band_bottom_percent": {"Pa 5f": 90, "Tl 6p": 4, "Pa 6d": 3, "Se 4p": 2, "the rest": 1}, "shares_of_the_highest_filled_state_percent": {"Se 4p": 48, "Pa 5f": 32, "Tl 6s": 18, "the rest": 2}, "shares_of_the_lowest_empty_state_percent": {"Pa 5f": 84, "Tl 6p": 11, "Pa 6d": 4, "Se 4p": 1, "the rest": 1}}, "structure": {"cell": {"a": 6.815, "b": 4.198, "c": 7.999, "beta": 106.97}, "sites": [["Li", "1a", 0, 0, 0], ["Tl", "1f", 0, 0.5, 0.5], ["Tl", "1g", 0.5, 0, 0.5], ["Pa", "1e", 0.5, 0.5, 0], ["Se", "2m", 0.2663, 0, 0.7993], ["Se", "2n", 0.2489, 0.5, 0.203]], "relaxed_in": "r²SCAN+rVV10", "starting_structure": "a calculated one from the Alexandria database"}, "ground_state": {"method": "r²SCAN+rVV10", "program": "our DFT code", "energy_above_hull_meV_per_atom": 0, "magnetic_order": "none"}, "notes_on_the_results": {"notes": ["Part of Tl 6p lies far down, among the s bands, which pull its lower mark down to −12.2 eV, and can pull its centre too, which comes out at −4.24 eV, so neither is given as a value.", "Part of Pa 6d lies far down, among the s bands, which pull its lower mark down to −12.5 eV, and can pull its centre too, which comes out at −4.08 eV, so neither is given as a value."]}, "run_times": {"this_property": ["Our DFT code, r²SCAN+rVV10 single point with density of states (8 atoms, 140 k-points, 936-point k-mesh for the density of states): 27 s on 16 vCPUs (Intel Xeon)."]}}